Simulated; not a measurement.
{"material": "amorphous SiO₂/largely crystalline HfO₂ with an oxide layer of 75% Nb and 25% Sn", "family": "dipole layers between amorphous silica and largely crystalline hafnia", "design": {"dopant": "Nb", "codopant": "Sn", "share": 25}, "added_cations_1e14_per_cm2": {"Nb": 5.44, "Sn": 1.81}, "method": "Learned potentials made this structure. NEP89 quenched the two films, and PET-MAD relaxed them, and then, with every mass set to 25 u, melted the middle of the stack at 5000 K, held it at 3200 K for 4.5 ps, cooled it to 1400 K in 9 ps and then to 100 K, and relaxed it. r²SCAN at 500 eV (PAW, Γ point, dipole correction) then relaxed it for up to 12 steps, towards 0.12 eV/Å. Atoms tagged 0 stayed where the potentials put them, and those tagged 2 moved as one body. The undoped stacks' and crystalline oxides' values were calculated beforehand in the DFT code, with the same PAW files. A threshold shift is the vacuum step of a blank, which is the same stack with a layer of HfO₂, less this stack's.", "check_against_measurements": "This method missed its check: for six elements, differences between mean shifts were 0.32 V off, where 0.25 was allowed and predicting no change gives 0.44. That supports a large change's direction, and not its size. The other quantities are unchecked. No measured shift was compared for Nb. No measured shift was compared for Sn.", "limits": "There is no silicon channel, gate metal or fixed charge, and the layer was put at the interface by hand. The potentials have no explicit long-range electrostatics. PET-MAD's energies favour large dipoles more than r²SCAN's do, so it probably exaggerates differences between layers. The slab's free faces can set its gap. The melt's height is fixed by an assumed volume for each oxide, which the added thickness mostly repeats.", "note": "This is one small glass. Its step scatters from glass to glass by 0.6 to 1.2 V, depending on the layer, so only the mean of many is a prediction. A state's shares are as the DFT code divides it among the atoms, and another division would give other shares.", "zero_of_the_shifts": "The blank only adds HfO₂ to HfO₂, which should shift nothing, yet its vacuum step lies 0.26 ± 0.05 V from that of the stack with no layer, for an unknown cause. So the zero of these shifts is unsure by about that much, and those from the blank were mostly more negative than the measured ones. This layer's mean shift is negative from the blank and positive from the stack with no layer, so the calculation doesn't show which way it moves a threshold.", "threshold_shift_of_all_cells_V": {"mean": -0.261, "standard_error": 0.077, "cells": 123, "mean_from_the_stack_with_no_layer": 0.012}, "r2SCAN": {"vacuum_step_hafnia_less_silica_eV": -1.286, "slab_gap_eV": 2.894, "highest_filled_state_shares": {"O": 0.95, "Si": 0.0, "Hf": 0.05, "Sn": 0.0, "Nb": 0.0}, "lowest_empty_state_shares": {"O": 0.44, "Si": 0.02, "Hf": 0.01, "Sn": 0.26, "Nb": 0.27}, "threshold_shift_V": -0.409, "largest_force_left_eV_per_angstrom": 0.12, "dopants": {"Nb": {"effective_coordination_number": 5.02, "oxygen_bond_angstrom": 1.933, "share_of_its_oxygens_on_Si": 0.36, "share_of_its_oxygens_on_Hf": 0.4}, "Sn": {"effective_coordination_number": 4.35, "oxygen_bond_angstrom": 1.987, "share_of_its_oxygens_on_Si": 0.33, "share_of_its_oxygens_on_Hf": 0.33}}, "Si_O_Si_bridges": 40, "oxygens_on_one_Si": 16, "O_O_bonds": 0}, "structure_from_the_learned_potentials": {"cell_angstrom": [10.5, 10.5, 30.0], "elements": "O O O O O Si Si O O O O O O O Si O O Si O O O Si Si Si Si O O Si O O O Si O Si O O O O O O O Si O O O Si O Si O O Si Si O O Si O Si O O Si Si O O O Si O Si O O Si O Si O O O O Hf Hf O Hf Hf O O O O O O O O Hf O O Hf Hf O Hf O Hf Hf O O O Hf O Hf Hf O Hf O Hf O O O O Hf O Hf Hf O Hf O Hf O Hf O O O O O O O O O O O O O O O Hf Hf Hf O O Sn O Nb O O Nb Nb O O O O O Nb O O O Nb Nb O O O Sn O O O O O", "tags": "000100001100000111100001011101001111100100100110101111101101001110011110211212212211111222212122211111211222112122121222111211122212112221212112111111111111111111111111111", "positions_angstrom": [[8.595, 2.858, 5.358], [7.49, 2.323, 7.668], [4.572, 2.184, 7.952], [3.325, 9.683, 12.779], [8.938, 7.068, 8.609], [7.246, 3.088, 6.259], [4.482, 1.883, 6.363], [7.182, 4.684, 6.541], [7.7, 3.14, 11.859], [4.665, 0.253, 9.734], [0.291, 10.341, 8.022], [3.583, 8.041, 5.906], [9.866, 8.601, 6.316], [5.073, 6.066, 6.47], [10.054, 2.414, 5.96], [10.022, 4.432, 11.691], [0.801, 9.152, 12.492], [4.476, 1.84, 9.508], [5.369, 2.953, 10.336], [5.875, 2.416, 5.679], [7.478, 7.368, 6.508], [3.532, 6.531, 6.51], [8.811, 2.454, 8.59], [3.782, 1.078, 17.694], [6.568, 6.095, 7.045], [8.762, 3.752, 9.495], [2.209, 10.159, 10.48], [2.61, 3.587, 16.979], [2.935, 6.519, 8.031], [3.538, 4.954, 10.0], [10.207, 0.818, 5.622], [3.209, 9.513, 6.494], [2.135, 8.972, 15.216], [9.951, 8.596, 11.786], [0.606, 0.84, 15.556], [1.728, 3.458, 14.059], [9.007, 1.149, 9.524], [2.65, 5.409, 5.696], [6.499, 6.269, 8.666], [7.206, 0.559, 12.802], [4.184, 0.282, 6.118], [2.167, 3.931, 6.237], [1.034, 5.655, 9.825], [8.343, 9.506, 8.135], [10.048, 2.59, 7.57], [7.69, 6.728, 9.652], [4.126, 10.098, 17.096], [9.527, 10.202, 9.032], [7.844, 5.634, 10.844], [0.786, 3.398, 5.534], [1.944, 10.231, 12.08], [3.94, 3.648, 10.868], [9.828, 9.328, 10.348], [4.008, 8.219, 10.231], [0.572, 5.657, 11.396], [2.064, 4.099, 7.872], [3.494, 9.611, 9.632], [4.979, 1.355, 18.763], [1.741, 9.798, 5.898], [8.57, 4.197, 11.018], [8.673, 8.107, 7.34], [3.147, 9.31, 8.096], [10.203, 7.015, 11.605], [8.057, 8.255, 18.854], [7.348, 9.54, 13.408], [3.262, 2.797, 5.833], [2.335, 5.307, 8.942], [7.042, 7.97, 10.474], [4.989, 4.79, 14.598], [7.832, 2.02, 13.019], [8.669, 8.866, 12.721], [0.245, 10.005, 6.432], [4.082, 2.832, 24.575], [10.484, 2.789, 20.995], [4.735, 8.032, 15.265], [1.64, 2.832, 24.636], [6.612, 2.652, 19.037], [2.789, 4.581, 24.21], [9.29, 8.081, 22.622], [9.44, 8.044, 20.322], [0.201, 6.33, 23.112], [9.33, 9.836, 24.572], [6.332, 7.509, 17.12], [2.856, 6.332, 20.258], [0.586, 5.785, 16.998], [2.802, 2.84, 20.743], [1.533, 1.123, 12.76], [9.33, 2.835, 24.574], [6.888, 2.833, 24.629], [2.788, 1.081, 24.209], [6.569, 1.083, 22.811], [0.135, 4.484, 19.108], [8.035, 4.582, 24.203], [1.321, 2.738, 19.42], [1.64, 9.829, 24.635], [0.203, 2.833, 23.106], [9.292, 1.089, 22.618], [3.868, 0.932, 20.562], [9.387, 4.6, 17.027], [0.342, 7.873, 18.872], [9.72, 7.904, 16.014], [2.785, 7.36, 17.456], [2.789, 8.08, 24.212], [0.102, 6.326, 20.9], [9.115, 4.763, 20.494], [5.451, 6.333, 23.102], [6.565, 4.583, 22.812], [8.036, 8.082, 24.204], [2.858, 4.673, 15.862], [9.097, 1.201, 20.499], [4.042, 1.083, 22.624], [8.268, 5.382, 18.534], [6.889, 6.334, 24.627], [4.082, 9.835, 24.581], [6.648, 6.586, 19.248], [4.04, 8.087, 22.625], [1.297, 6.199, 19.027], [8.038, 1.083, 24.201], [1.317, 1.082, 22.82], [0.204, 9.83, 23.105], [8.001, 6.475, 20.766], [4.159, 4.559, 20.417], [5.157, 9.842, 21.03], [5.451, 2.833, 23.103], [8.619, 2.837, 17.727], [2.252, 6.664, 14.484], [5.684, 4.727, 19.093], [1.315, 4.584, 22.824], [1.642, 6.33, 24.642], [4.085, 6.333, 24.578], [7.989, 3.148, 20.471], [6.89, 9.834, 24.63], [8.796, 0.086, 16.963], [2.834, 4.211, 18.53], [9.286, 4.589, 22.619], [4.038, 4.587, 22.622], [9.33, 6.332, 24.583], [5.318, 2.8, 20.874], [1.317, 8.077, 22.823], [3.814, 8.219, 20.652], [5.451, 9.834, 23.106], [8.118, 8.688, 16.739], [5.29, 6.357, 20.985], [6.567, 8.084, 22.813], [5.377, 7.75, 11.488], [2.671, 9.772, 20.553], [9.89, 1.537, 16.999], [7.898, 5.114, 15.767], [9.423, 1.778, 13.184], [0.511, 2.042, 14.144], [3.41, 8.231, 14.002], [3.932, 3.886, 12.444], [6.093, 3.146, 17.001], [9.954, 9.88, 20.933], [9.817, 3.009, 15.542], [3.533, 2.256, 16.621], [3.012, 4.876, 13.85], [5.951, 8.835, 12.974], [1.808, 5.43, 12.37], [7.411, 9.39, 15.004], [6.427, 3.994, 15.437], [4.472, 8.238, 17.152], [2.565, 1.127, 18.762], [4.945, 7.968, 18.998], [10.406, 1.276, 18.873], [1.14, 7.47, 16.077], [4.116, 6.829, 12.755], [7.502, 0.904, 19.464], [7.1, 2.639, 14.321], [1.12, 2.948, 17.28], [3.083, 2.37, 10.245]]}, "structure_after_r2SCAN": {"cell_angstrom": [10.5, 10.5, 30.0], "elements": "O O O O O Si Si O O O O O O O Si O O Si O O O Si Si Si Si O O Si O O O Si O Si O O O O O O O Si O O O Si O Si O O Si Si O O Si O Si O O Si Si O O O Si O Si O O Si O Si O O O O Hf Hf O Hf Hf O O O O O O O O Hf O O Hf Hf O Hf O Hf Hf O O O Hf O Hf Hf O Hf O Hf O O O O Hf O Hf Hf O Hf O Hf O Hf O O O O O O O O O O O O O O O Hf Hf Hf O O Sn O Nb O O Nb Nb O O O O O Nb O O O Nb Nb O O O Sn O O O O O", "tags": "000100001100000111100001011101001111100100100110101111101101001110011110211212212211111222212122211111211222112122121222111211122212112221212112111111111111111111111111111", "positions_angstrom": [[8.595, 2.858, 5.358], [7.49, 2.323, 7.668], [4.572, 2.184, 7.952], [3.515, 9.832, 12.686], [8.938, 7.068, 8.609], [7.246, 3.088, 6.259], [4.482, 1.883, 6.363], [7.182, 4.684, 6.541], [7.904, 3.278, 11.94], [4.758, 0.282, 9.71], [0.291, 10.341, 8.022], [3.583, 8.041, 5.906], [9.866, 8.601, 6.316], [5.073, 6.066, 6.47], [10.054, 2.414, 5.96], [10.195, 4.57, 11.715], [0.874, 9.425, 12.51], [4.576, 1.878, 9.52], [5.519, 3.024, 10.247], [5.875, 2.416, 5.679], [7.478, 7.368, 6.508], [3.532, 6.531, 6.51], [8.811, 2.454, 8.59], [4.466, 1.562, 17.699], [6.568, 6.095, 7.045], [8.866, 3.743, 9.522], [2.295, 10.227, 10.452], [3.202, 4.017, 16.931], [2.935, 6.519, 8.031], [3.578, 4.959, 9.946], [10.207, 0.818, 5.622], [3.209, 9.513, 6.494], [2.677, 9.395, 15.285], [10.081, 8.736, 11.82], [1.127, 1.247, 15.56], [2.199, 3.715, 14.011], [8.986, 1.142, 9.514], [2.65, 5.409, 5.696], [6.499, 6.269, 8.666], [7.482, 0.786, 12.859], [4.184, 0.282, 6.118], [2.167, 3.931, 6.237], [1.099, 5.746, 9.864], [8.343, 9.506, 8.135], [10.048, 2.59, 7.57], [7.706, 6.738, 9.638], [4.775, 10.567, 17.098], [9.527, 10.202, 9.032], [7.97, 5.688, 10.831], [0.786, 3.398, 5.534], [2.101, 10.386, 12.06], [4.127, 3.74, 10.846], [9.89, 9.348, 10.337], [4.132, 8.284, 10.225], [0.74, 5.813, 11.462], [2.064, 4.099, 7.872], [3.566, 9.655, 9.609], [5.68, 1.878, 18.741], [1.741, 9.798, 5.898], [8.751, 4.284, 11.026], [8.673, 8.107, 7.34], [3.147, 9.31, 8.096], [10.381, 7.161, 11.711], [8.742, 8.796, 18.835], [7.553, 9.771, 13.453], [3.262, 2.797, 5.833], [2.335, 5.307, 8.942], [7.145, 8.031, 10.443], [5.465, 5.114, 14.502], [8.144, 2.222, 13.138], [8.768, 8.978, 12.722], [0.245, 10.005, 6.432], [4.874, 3.396, 24.586], [11.242, 3.296, 21.018], [5.218, 8.293, 15.323], [2.432, 3.396, 24.646], [7.319, 3.194, 19.055], [3.581, 5.145, 24.221], [10.081, 8.645, 22.632], [10.181, 8.588, 20.268], [0.993, 6.894, 23.122], [10.122, 10.4, 24.582], [6.947, 7.967, 17.161], [3.584, 6.842, 20.254], [1.134, 6.214, 16.982], [3.543, 3.416, 20.701], [1.814, 1.327, 12.712], [10.121, 3.399, 24.584], [7.68, 3.397, 24.639], [3.58, 1.645, 24.22], [7.361, 1.647, 22.821], [0.855, 4.983, 19.154], [8.827, 5.146, 24.213], [2.014, 3.24, 19.409], [2.432, 10.393, 24.645], [0.995, 3.397, 23.116], [10.084, 1.653, 22.628], [4.616, 1.482, 20.576], [9.88, 5.111, 16.932], [1.032, 8.338, 18.761], [10.235, 8.383, 16.001], [3.39, 7.79, 17.488], [3.58, 8.644, 24.222], [0.858, 6.898, 20.887], [9.848, 5.321, 20.509], [6.243, 6.897, 23.112], [7.357, 5.147, 22.822], [8.828, 8.646, 24.214], [3.332, 5.052, 15.74], [9.802, 1.746, 20.529], [4.833, 1.647, 22.634], [8.934, 5.901, 18.515], [7.681, 6.898, 24.638], [4.874, 10.399, 24.592], [7.336, 7.139, 19.263], [4.832, 8.651, 22.635], [2.026, 6.659, 19.005], [8.83, 1.647, 24.212], [2.109, 1.646, 22.83], [0.996, 10.394, 23.115], [8.751, 7.039, 20.747], [4.875, 5.115, 20.459], [5.889, 10.389, 21.022], [6.243, 3.397, 23.113], [9.21, 3.357, 17.747], [2.631, 7.081, 14.503], [6.372, 5.282, 19.143], [2.107, 5.148, 22.835], [2.434, 6.894, 24.652], [4.876, 6.897, 24.588], [8.733, 3.708, 20.471], [7.682, 10.398, 24.64], [9.327, 0.606, 16.931], [3.448, 4.73, 18.427], [10.078, 5.153, 22.629], [4.83, 5.151, 22.632], [10.122, 6.896, 24.593], [6.067, 3.336, 20.888], [2.109, 8.641, 22.833], [4.515, 8.777, 20.685], [6.242, 10.398, 23.116], [8.663, 9.199, 16.746], [6.036, 6.942, 21.006], [7.359, 8.648, 22.823], [5.531, 7.983, 11.5], [3.386, 10.34, 20.639], [10.479, 2.031, 17.013], [8.418, 5.533, 15.64], [9.736, 2.027, 13.309], [0.932, 2.352, 14.097], [3.861, 8.56, 14.066], [4.264, 4.17, 12.38], [6.641, 3.764, 17.055], [10.669, 10.414, 20.905], [10.355, 3.431, 15.546], [4.172, 2.713, 16.604], [3.408, 5.229, 13.777], [6.102, 9.114, 12.998], [2.019, 5.692, 12.406], [7.725, 9.713, 15.04], [6.914, 4.404, 15.394], [5.079, 8.69, 17.172], [3.267, 1.617, 18.792], [5.591, 8.503, 19.012], [11.044, 1.798, 18.874], [1.645, 7.942, 16.174], [4.399, 7.024, 12.832], [8.18, 1.451, 19.532], [7.481, 2.863, 14.466], [1.74, 3.356, 17.268], [3.25, 2.412, 10.364]]}, "run_times": ["melt and quench of 2 cells with the learned potential PET-MAD, 64 runs (171 atoms): 3,361 to 6,929 s each on 4 vCPUs (AMD EPYC, Intel Xeon).", "r²SCAN relaxation, 128 runs (171 atoms): 155 to 892 s each on 16 vCPUs (AMD EPYC, Intel Xeon).", "HSE06 single point, 4 runs (171 atoms): 633 to 824 s each on 16 vCPUs (AMD EPYC, Intel Xeon)."]}